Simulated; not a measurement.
{"material": "amorphous Dy₀.₈Mg₀.₂O₁.₄ on InP", "family": "amorphous insulators on silicon, germanium and other cubic channels", "design": {"channel": "InP", "host": "Dy", "guest": "Mg", "share": 0.2, "nitrogen": 0}, "what": "one cell of amorphous Dy₀.₈Mg₀.₂O₁.₄", "formula": "Dy32Mg8O56", "method": "Quenched from the melt with the learned potential PET-MAD, which also gave the vibrations, and relaxed with its cell in r²SCAN (our DFT code). The gap with vibrations is from one snapshot, so its difference from the gap at rest is noisy. A gap is at Γ. It passes over one filled level for every 20 anions, and up to as many empty ones that are spread over fewer than ten atoms. The optical permittivity is from r²SCAN in VASP.", "check_against_measurements": {"summary": "This method failed its check, against internal photoemission from one group on 12 channels and photoemission from seven groups on silicon. Between channels, a change in the insulator's conduction edge over the channel's valence edge was 0.68 eV off (root mean square), where 0.5 was allowed and predicting no change gives 0.70. A change of insulator was 0.69 eV off for electrons, against 0.64, and 0.87 for holes, against 0.92. Without silica, both were about twice as far off as predicting no change. Against internal photoemission, the conduction edges of insulators other than silica lay 0.5 eV too low on silicon, on average, and 0.5 eV too high on germanium. Barriers for holes were 0.7 eV too high on average, and Al₂O₃'s and HfO₂'s on silicon 0.9 to 2.3 eV too high. Nine of the alloy channels weren't compared, SiGe among them. The channel's gap, which the barrier for electrons subtracts, is unchecked, as are the density, the permittivity and the bonds.", "properties": {}}, "known_limit": "Where our DFT code holds a lanthanide's 4f shell in the core, it uses pslibrary's PAW files with an added f projector. That projector was set by agreement with VASP, so a repeat in VASP isn't wholly independent.", "caveats": ["The learned potential treated Dy as Y. DFT has Dy with its 4f shell in the core, so the edges leave out any 4f levels.", "By our own rule, a cell is partly crystallised if its cations' strongest Bragg peak is over half a perfect crystal's. Glassy ones have 0.15 to 0.4 of it, and some lie between.", "The hybrid's gaps of these glasses can miss those of real films by about 2 eV either way. Silica's is 9.9 eV against a measured 8.9 (Afanas'ev and Stesmans, 2000)."], "quench_ps": 13.8, "partly_crystallised": true, "density_g_cm3": 7.344, "optical_permittivity_zz": 3.654, "gap_ev": {"r2scan": 3.89, "hse06": 4.863, "dielectric_dependent_pbe0": 5.804, "dielectric_dependent_pbe0_with_vibrations": 5.622}, "cations": {"Dy": {"anions_around": 5.844, "median_bond_angstrom": 2.276}, "Mg": {"anions_around": 4.25, "median_bond_angstrom": 1.985}}, "largest_force_left_ev_angstrom": 0.04, "structure_from_learned_potential": {"lattice_angstrom": [[11.295, 0.0, 0.0], [0.0, 11.295, 0.0], [0.0, 0.0, 11.295]], "sites_fractional": [["O", 0.1327, 0.3232, 0.0163], ["Dy", 0.3546, 0.757, 0.3061], ["Mg", 0.847, 0.699, 0.9014], ["O", 0.5179, 0.6515, 0.246], ["Dy", 0.1421, 0.2417, 0.3843], ["Dy", 0.7652, 0.439, 0.0731], ["O", 0.8103, 0.428, 0.5608], ["O", 0.8867, 0.3313, 0.9728], ["O", 0.0658, 0.3599, 0.2536], ["O", 0.7687, 0.6259, 0.0535], ["Dy", 0.3631, 0.9661, 0.9134], ["O", 0.0442, 0.107, 0.2734], ["Dy", 0.6497, 0.7459, 0.3611], ["O", 0.4816, 0.8979, 0.3283], ["Dy", 0.0758, 0.4144, 0.8543], ["Dy", 0.8647, 0.9584, 0.111], ["Dy", 0.8915, 0.0675, 0.4013], ["O", 0.4377, 0.6128, 0.9814], ["Dy", 0.5552, 0.2633, 0.8493], ["O", 0.5212, 0.2904, 0.6514], ["Mg", 0.4462, 0.4458, 0.0054], ["Dy", 0.8906, 0.1628, 0.8597], ["O", 0.0381, 0.6567, 0.4842], ["O", 0.9193, 0.9072, 0.4955], ["O", 0.9742, 0.0318, 0.741], ["Mg", 0.2586, 0.2444, 0.9257], ["O", 0.9162, 0.7883, 0.7557], ["O", 0.5148, 0.9, 0.0275], ["Mg", 0.3927, 0.2062, 0.159], ["O", 0.6326, 0.5266, 0.7333], ["Dy", 0.1753, 0.4675, 0.1432], ["O", 0.3684, 0.3818, 0.15], ["O", 0.0155, 0.0719, 0.0226], ["O", 0.4522, 0.9956, 0.5747], ["O", 0.6013, 0.3696, 0.0099], ["O", 0.1903, 0.2571, 0.7691], ["O", 0.2318, 0.9906, 0.7683], ["O", 0.8151, 0.1107, 0.2207], ["Dy", 0.6466, 0.9501, 0.8774], ["Dy", 0.9339, 0.5005, 0.3538], ["Dy", 0.3319, 0.345, 0.6604], ["Dy", 0.0207, 0.653, 0.6785], ["O", 0.7757, 0.0454, 0.9624], ["O", 0.4238, 0.7813, 0.7708], ["O", 0.1652, 0.7599, 0.7457], ["Dy", 0.1738, 0.0291, 0.1452], ["O", 0.6805, 0.7594, 0.8808], ["Dy", 0.9655, 0.2401, 0.1404], ["Dy", 0.4425, 0.4779, 0.3028], ["O", 0.5096, 0.0781, 0.8267], ["O", 0.0773, 0.415, 0.4819], ["O", 0.2062, 0.8562, 0.2435], ["O", 0.1992, 0.9755, 0.4997], ["O", 0.7274, 0.2259, 0.7704], ["O", 0.9686, 0.8417, 0.236], ["Dy", 0.0766, 0.8337, 0.4077], ["Dy", 0.0995, 0.744, 0.1061], ["O", 0.201, 0.5179, 0.7116], ["O", 0.5903, 0.6608, 0.5224], ["O", 0.3831, 0.3586, 0.8687], ["Dy", 0.293, 0.6422, 0.8497], ["O", 0.2072, 0.8743, 0.9959], ["O", 0.1635, 0.5859, 0.9833], ["O", 0.7152, 0.1331, 0.4631], ["Mg", 0.9547, 0.3299, 0.5707], ["O", 0.3162, 0.1171, 0.0262], ["Dy", 0.7949, 0.4202, 0.7545], ["Mg", 0.8637, 0.9175, 0.6573], ["O", 0.7051, 0.8447, 0.1846], ["Mg", 0.857, 0.7036, 0.1875], ["O", 0.2661, 0.5725, 0.294], ["O", 0.926, 0.5506, 0.8192], ["O", 0.3894, 0.4666, 0.5023], ["Dy", 0.2147, 0.5568, 0.4891], ["O", 0.8246, 0.3599, 0.2354], ["Dy", 0.6058, 0.0993, 0.6218], ["O", 0.5308, 0.1315, 0.2251], ["Dy", 0.0649, 0.8975, 0.8534], ["O", 0.0092, 0.5931, 0.1951], ["O", 0.2775, 0.147, 0.2711], ["O", 0.5942, 0.3888, 0.3659], ["O", 0.692, 0.9301, 0.6859], ["Dy", 0.6771, 0.2298, 0.2993], ["Dy", 0.1357, 0.1133, 0.6481], ["Dy", 0.6018, 0.4585, 0.547], ["Dy", 0.3666, 0.0516, 0.4162], ["O", 0.7931, 0.6317, 0.329], ["Dy", 0.5868, 0.7144, 0.0512], ["O", 0.9599, 0.3116, 0.7387], ["O", 0.9525, 0.8046, 0.9981], ["O", 0.2755, 0.2098, 0.529], ["Mg", 0.5652, 0.9648, 0.1879], ["Dy", 0.5991, 0.7177, 0.708], ["O", 0.0039, 0.179, 0.5094], ["Dy", 0.3085, 0.8664, 0.6322], ["O", 0.2755, 0.7441, 0.4795]]}, "structure_after_r2scan": {"lattice_angstrom": [[11.286, -0.137, 0.255], [-0.137, 11.259, -0.219], [0.255, -0.219, 11.205]], "sites_fractional": [["O", 0.126, 0.3225, 0.0178], ["Dy", 0.3525, 0.7519, 0.2953], ["Mg", 0.8446, 0.6982, 0.9022], ["O", 0.5204, 0.6447, 0.2445], ["Dy", 0.1441, 0.2488, 0.3843], ["Dy", 0.7601, 0.4412, 0.0884], ["O", 0.8083, 0.4284, 0.5644], ["O", 0.8827, 0.3338, 0.9807], ["O", 0.0662, 0.3664, 0.2587], ["O", 0.7669, 0.6257, 0.0549], ["Dy", 0.3667, 0.9607, 0.9074], ["O", 0.0455, 0.1171, 0.27], ["Dy", 0.6428, 0.7446, 0.3618], ["O", 0.48, 0.893, 0.328], ["Dy", 0.0745, 0.4189, 0.8572], ["Dy", 0.8672, 0.9572, 0.1062], ["Dy", 0.8969, 0.0596, 0.396], ["O", 0.4284, 0.6196, 0.9827], ["Dy", 0.5488, 0.2633, 0.8466], ["O", 0.5239, 0.2909, 0.652], ["Mg", 0.4427, 0.4513, 0.0007], ["Dy", 0.8873, 0.1696, 0.8558], ["O", 0.036, 0.6548, 0.4814], ["O", 0.9259, 0.907, 0.4961], ["O", 0.9749, 0.0319, 0.7414], ["Mg", 0.2482, 0.2354, 0.9244], ["O", 0.9156, 0.7878, 0.7551], ["O", 0.5152, 0.9015, 0.0302], ["Mg", 0.3952, 0.2029, 0.1558], ["O", 0.6313, 0.5337, 0.7341], ["Dy", 0.1793, 0.4686, 0.1443], ["O", 0.3696, 0.3782, 0.1486], ["O", 0.027, 0.0596, 0.0192], ["O", 0.453, 0.0027, 0.5712], ["O", 0.6036, 0.3842, 0.9978], ["O", 0.1817, 0.2585, 0.7689], ["O", 0.233, 0.9966, 0.768], ["O", 0.8186, 0.1103, 0.2201], ["Dy", 0.6485, 0.9522, 0.8806], ["Dy", 0.9356, 0.506, 0.36], ["Dy", 0.3314, 0.3476, 0.6644], ["Dy", 0.0178, 0.6487, 0.6775], ["O", 0.7809, 0.0452, 0.9642], ["O", 0.4237, 0.7942, 0.7702], ["O", 0.1631, 0.762, 0.7314], ["Dy", 0.1718, 0.0267, 0.1506], ["O", 0.6821, 0.7617, 0.8826], ["Dy", 0.9673, 0.245, 0.1406], ["Dy", 0.4445, 0.4726, 0.3052], ["O", 0.5141, 0.0747, 0.8272], ["O", 0.0767, 0.4194, 0.4901], ["O", 0.2086, 0.8501, 0.2321], ["O", 0.2042, 0.9735, 0.496], ["O", 0.7266, 0.2206, 0.7699], ["O", 0.9697, 0.8555, 0.2381], ["Dy", 0.0794, 0.8282, 0.4065], ["Dy", 0.0965, 0.7416, 0.0996], ["O", 0.204, 0.5198, 0.718], ["O", 0.5881, 0.6578, 0.5239], ["O", 0.3777, 0.3508, 0.8706], ["Dy", 0.2841, 0.6622, 0.8572], ["O", 0.2172, 0.8408, 0.9703], ["O", 0.1572, 0.5793, 0.9846], ["O", 0.7212, 0.1276, 0.4634], ["Mg", 0.9503, 0.3287, 0.5715], ["O", 0.3121, 0.1134, 0.0242], ["Dy", 0.7866, 0.423, 0.7624], ["Mg", 0.8663, 0.9143, 0.6586], ["O", 0.7054, 0.8444, 0.1853], ["Mg", 0.8559, 0.7069, 0.1898], ["O", 0.2694, 0.5637, 0.3009], ["O", 0.9224, 0.5514, 0.8223], ["O", 0.3896, 0.4646, 0.505], ["Dy", 0.2193, 0.5574, 0.4971], ["O", 0.8274, 0.3585, 0.2423], ["Dy", 0.6107, 0.0948, 0.6249], ["O", 0.5276, 0.1312, 0.2353], ["Dy", 0.065, 0.9011, 0.8513], ["O", 0.0103, 0.5976, 0.2002], ["O", 0.2778, 0.1443, 0.271], ["O", 0.597, 0.3888, 0.3617], ["O", 0.6918, 0.9238, 0.6842], ["Dy", 0.6824, 0.2248, 0.3075], ["Dy", 0.1353, 0.1115, 0.6427], ["Dy", 0.6052, 0.4592, 0.5477], ["Dy", 0.3728, 0.0591, 0.4129], ["O", 0.7891, 0.6316, 0.3294], ["Dy", 0.5871, 0.7145, 0.0505], ["O", 0.9535, 0.3184, 0.7396], ["O", 0.9534, 0.8005, 0.9981], ["O", 0.2761, 0.213, 0.5261], ["Mg", 0.5671, 0.9641, 0.1908], ["Dy", 0.5985, 0.7223, 0.7087], ["O", 0.005, 0.1768, 0.508], ["Dy", 0.3117, 0.87, 0.6259], ["O", 0.2762, 0.7449, 0.4728]]}, "run_times": ["r²SCAN and HSE06 on the channel's crystal in our DFT code (8 atoms): 28 s on 16 vCPUs (AMD EPYC).", "melt, quench and vibrations of the glass with PET-MAD, 6 runs (96 atoms): 2,315 to 2,962 s each on 4 vCPUs (AMD EPYC).", "r²SCAN relaxation of the glass in our DFT code, 6 runs (96 atoms): 80 to 726 s each on 16 vCPUs (AMD EPYC, Intel Xeon).", "levels of the glass in our DFT code, once with HSE06 and twice with dielectric-dependent PBE0, 6 runs (96 atoms): 178 to 301 s each on 16 vCPUs (AMD EPYC, Intel Xeon).", "melt and quench of the insulator on the channel with PET-MAD, 10 runs (244 atoms): 719 to 1,445 s each on 16 vCPUs (AMD EPYC, Intel Xeon).", "r²SCAN relaxation of the stack in our DFT code, 10 runs (244 atoms): 234 to 783 s each on 16 vCPUs (AMD EPYC, Intel Xeon)."]}